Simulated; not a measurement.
{"formula": "C2H8Ag2ClN5O3S2", "space_group": "P-1", "property": "electric field gradients and quadrupole couplings", "method": {"name": "r²SCAN+rVV10", "program": "dft", "known_error": "In our tests on 74 crystals, 83 quadrupole couplings of various elements lay typically 10% from the measured ones, and within 25% four times in five, though small ones can be far off."}, "notes": ["The gradients are for atoms at rest. Vzz is the tensor's principal value of largest size. A coupling is the size of eQVzz/h, for the isotope's tabulated quadrupole moment Q (Stone, IAEA, INDC(NDS)-0833, 2021). A site's number counts its element's sites in the structure's order.", "Our tests had no ²H, and no ¹⁴N in a molecule. Where water or a CH₃, NH₃ or NH₄ group turns, a measured coupling is an average, and can be far smaller.", "The remaining notes are on the crystal's structure and ground state.", "r²SCAN+rVV10 puts Cu's and Ag's filled d levels too high, so such a compound's gap is typically 0.6 to 1.1 eV too narrow, and can close."], "caution": "Some of these results are doubtful; see the notes after them.", "values": {"sites": {"Ag1": {"Vzz_1e21_V_per_m2": -15.5, "asymmetry": 0.11}, "Ag2": {"Vzz_1e21_V_per_m2": 12.7, "asymmetry": 0.73}, "C1": {"Vzz_1e21_V_per_m2": 2.99, "asymmetry": 0.15}, "C2": {"Vzz_1e21_V_per_m2": 3.02, "asymmetry": 0.06}, "O1": {"Vzz_1e21_V_per_m2": 21.3, "asymmetry": 0.91, "isotope": "17O", "quadrupole_coupling_size_MHz": 13.2, "highest_NQR_line_MHz": 3.54}, "O2": {"Vzz_1e21_V_per_m2": 21.5, "asymmetry": 0.83, "isotope": "17O", "quadrupole_coupling_size_MHz": 13.3, "highest_NQR_line_MHz": 3.63}, "O3": {"Vzz_1e21_V_per_m2": 21.7, "asymmetry": 0.77, "isotope": "17O", "quadrupole_coupling_size_MHz": 13.4, "highest_NQR_line_MHz": 3.69}, "N1": {"Vzz_1e21_V_per_m2": -0.34, "asymmetry": 0.71, "isotope": "14N", "quadrupole_coupling_size_MHz": 0.168, "highest_NQR_line_MHz": 0.156}, "N2": {"Vzz_1e21_V_per_m2": -6.89, "asymmetry": 0.37, "isotope": "14N", "quadrupole_coupling_size_MHz": 3.4, "highest_NQR_line_MHz": 2.87}, "N3": {"Vzz_1e21_V_per_m2": -7.22, "asymmetry": 0.35, "isotope": "14N", "quadrupole_coupling_size_MHz": 3.57, "highest_NQR_line_MHz": 2.99}, "N4": {"Vzz_1e21_V_per_m2": -6.74, "asymmetry": 0.41, "isotope": "14N", "quadrupole_coupling_size_MHz": 3.33, "highest_NQR_line_MHz": 2.84}, "N5": {"Vzz_1e21_V_per_m2": -6.5, "asymmetry": 0.47, "isotope": "14N", "quadrupole_coupling_size_MHz": 3.21, "highest_NQR_line_MHz": 2.78}, "H1": {"Vzz_1e21_V_per_m2": 3.15, "asymmetry": 0.2, "isotope": "2H", "quadrupole_coupling_size_MHz": 0.218, "highest_NQR_line_MHz": 0.174}, "H2": {"Vzz_1e21_V_per_m2": 3.54, "asymmetry": 0.17, "isotope": "2H", "quadrupole_coupling_size_MHz": 0.244, "highest_NQR_line_MHz": 0.193}, "H3": {"Vzz_1e21_V_per_m2": 3.29, "asymmetry": 0.19, "isotope": "2H", "quadrupole_coupling_size_MHz": 0.227, "highest_NQR_line_MHz": 0.181}, "H4": {"Vzz_1e21_V_per_m2": 3.19, "asymmetry": 0.19, "isotope": "2H", "quadrupole_coupling_size_MHz": 0.221, "highest_NQR_line_MHz": 0.176}, "H5": {"Vzz_1e21_V_per_m2": 3.44, "asymmetry": 0.18, "isotope": "2H", "quadrupole_coupling_size_MHz": 0.238, "highest_NQR_line_MHz": 0.189}, "H6": {"Vzz_1e21_V_per_m2": 3.41, "asymmetry": 0.18, "isotope": "2H", "quadrupole_coupling_size_MHz": 0.236, "highest_NQR_line_MHz": 0.188}, "H7": {"Vzz_1e21_V_per_m2": 3.1, "asymmetry": 0.2, "isotope": "2H", "quadrupole_coupling_size_MHz": 0.214, "highest_NQR_line_MHz": 0.171}, "H8": {"Vzz_1e21_V_per_m2": 3.07, "asymmetry": 0.19, "isotope": "2H", "quadrupole_coupling_size_MHz": 0.212, "highest_NQR_line_MHz": 0.169}, "S1": {"Vzz_1e21_V_per_m2": 20.0, "asymmetry": 0.11, "isotope": "33S", "quadrupole_coupling_size_MHz": 33.6, "highest_NQR_line_MHz": 16.8}, "S2": {"Vzz_1e21_V_per_m2": 20.4, "asymmetry": 0.25, "isotope": "33S", "quadrupole_coupling_size_MHz": 34.2, "highest_NQR_line_MHz": 17.3}, "Cl": {"Vzz_1e21_V_per_m2": 5.75, "asymmetry": 0.35, "Vzz_axis": "towards a neighbouring Ag", "isotope": "35Cl", "quadrupole_coupling_size_MHz": 11.4, "highest_NQR_line_MHz": 5.8}}}, "structure": {"cell": {"a": 6.396, "b": 7.456, "c": 11.606, "alpha": 86.06, "beta": 84.53, "gamma": 78.13}, "sites": [["Ag", "2i", 0.0173, 0.1255, 0.3415], ["Ag", "2i", 0.4455, 0.8456, 0.432], ["C", "2i", 0.467, 0.5799, 0.6902], ["C", "2i", 0.4803, 0.0503, 0.1586], ["O", "2i", 0.0092, 0.6089, 0.1407], ["O", "2i", 0.0261, 0.7847, 0.9836], ["O", "2i", 0.3117, 0.602, 0.0383], ["N", "2i", 0.1138, 0.6652, 0.0547], ["N", "2i", 0.3121, 0.9899, 0.8278], ["N", "2i", 0.3238, 0.4284, 0.332], ["N", "2i", 0.3927, 0.5256, 0.7937], ["N", "2i", 0.4048, 0.1806, 0.0818], ["H", "2i", 0.2077, 0.9278, 0.8802], ["H", "2i", 0.2366, 0.5186, 0.8101], ["H", "2i", 0.2189, 0.4897, 0.2736], ["H", "2i", 0.2489, 0.2027, 0.0637], ["H", "2i", 0.2538, 0.0885, 0.7681], ["H", "2i", 0.2648, 0.393, 0.4126], ["H", "2i", 0.4964, 0.4757, 0.8551], ["H", "2i", 0.506, 0.2547, 0.0366], ["S", "2i", 0.2902, 0.6524, 0.5842], ["S", "2i", 0.3078, 0.9243, 0.2373], ["Cl", "2i", 0.1507, 0.183, 0.5691]], "relaxed_in": "r²SCAN+rVV10", "starting_structure": "a measured one from the Crystallography Open Database"}, "ground_state": {"method": "r²SCAN+rVV10", "program": "dft", "energy_above_hull_meV_per_atom": 242, "magnetic_order": "none"}, "notes_on_the_results": {"notes": ["By Löwdin's projections, Cl's p orbital along the axis of Vzz holds 1.84 electrons, and the two across it 1.91 each on average. These counts move charge from anions to cations, so they compare only between sites with like neighbours, and to about 0.03 electron. In our tests an imbalance of under 0.2 electron followed the gradient poorly.", "Where the asymmetry is near 1, Vzz's sign and axis say little."]}, "run_times": {"this_property": ["r²SCAN+rVV10 single point with electric field gradients (46 atoms, 80 k-points): 28 s on 16 vCPUs (AMD EPYC).", "r²SCAN+rVV10 single point (46 atoms, 80 k-points): 40 s on 16 vCPUs (AMD EPYC).", "Together these used 18 vCPU-minutes."]}}